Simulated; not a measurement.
{"title": "C in place of Ge, by its depth in H-covered Ge(110)", "sort": "surface segregation", "process": "epitaxy on Ge from the vapour, or its doping, pretreatment or contamination", "equation": "C (deep) + Ge (shallow) → C (shallow) + Ge (deep)", "surface": "H-covered Ge(110): unreconstructed. Each dangling bond bears H.", "series": [{"series": "surface segregation, as the crystal changes (dopant: C; face: (110); cover: H)", "what_changes": "the crystal", "here": "Ge"}, {"series": "surface segregation, as the dopant changes (crystal: Ge; face: (110); cover: H)", "what_changes": "the dopant", "here": "C"}, {"series": "surface segregation, as the face changes (dopant: C; crystal: Ge; cover: H)", "what_changes": "the face", "here": "(110)"}, {"series": "surface segregation, as the cover changes (dopant: C; crystal: Ge; face: (110))", "what_changes": "the cover", "here": "H"}], "method": {"slab": "The slab has 9 atomic layers, and was built at the bulk's r²SCAN+rVV10 lattice constants. Its lowest layer is held, as is the underside's ending of H. The top's reconstruction and cover were chosen, and weren't tested against others. The dopant was relaxed from the lattice's sites. No other form, such as an interstitial, was searched for. For this record DFT relaxed all but the 24 held atoms of the slab's 132 (Ge₁₀₇CH₂₄), in a periodic cell of 12.00 by 11.31 Å at 90° (1.36 nm²) that is 32.5 Å high.", "dft": "Plane-wave PAW DFT in our DFT code, with a cutoff of 510 eV (around which the plane waves fade out), a 2×2 mesh of k-points shifted from Γ by 0.5 and 0.5 of a step, Gaussian smearing of 0.02 eV and a dipole correction. Structures were converged on r²SCAN+rVV10's own forces, to 0.03 eV/Å unless a doubt says otherwise, by our optimiser, in which a learned potential only chooses the next point. Each energy is then a single point with a search for lower electronic states, magnetic ones included. The values in HSE06-D3(BJ), rev-vdW-DF2, RPBE and ωB97M-V are such single points on r²SCAN+rVV10's structures, and not those methods' own minima or saddles. RPBE has no dispersion term, so can put a state that dispersion binds, as it does a large adsorbed molecule, far too high.", "search": "Each slab was relaxed by DFT from the built lattice, with no search for rebuilt forms, so a lower form may exist."}, "known_errors": ["This sort of step missed our check against measurements. Against 6 measured segregation enthalpies on Si(001) and Ge(001), r²SCAN+rVV10 was off by 0.29 eV on average (53% of their mean size), and too low in 4. On the same structures the error was 0.30 eV (53%) in HSE06-D3(BJ), 0.26 eV (47%) in rev-vdW-DF2, 0.28 eV (51%) in RPBE. Of 9 differences over 0.3 eV between those cases, r²SCAN+rVV10 had the right sign in 8, and was off by 0.39 eV (72%) on average. The references are all one laboratory's, from growth that may not have reached equilibrium, and no compound was checked.", "On our structures, mostly of non-metals, VASP's single points repeated 133 of r²SCAN+rVV10's barriers to 0.008 eV on average (1% of their mean size), and 159 reaction energies to 0.012 eV (1%). A finer k-mesh moved such values by under 0.01 eV on average (under 1%), and by 0.17 eV at most.", "Segregation energies can depend more on the k-mesh than that average, where the dopant gives a carrier. A dopant can also give its carrier to the surface's own states, and its energy then needn't have levelled off by the deep reference's layer.", "Energies are electronic ones, extrapolated to no smearing, with no zero-point, thermal or entropy terms and no spin–orbit coupling. They hold for this slab and coverage, and the slab's size wasn't varied for this case."], "values": [{"quantity": "segregation energy to the top atomic layer", "definition": "The neutral slab's energy with the C atom there, less that with it in the sixth atomic layer, so it's negative where the shallower site is favoured. There is one C atom to 136 Å² of the face, so neither state is the dilute bulk's. In a covered site the C atom starts bonded to that site's H.", "eV": {"r²SCAN+rVV10": -1.57, "HSE06-D3(BJ)": -1.7, "rev-vdW-DF2": -1.41, "RPBE": -1.5, "ωB97M-V": -1.63}, "agreement": "The slab's 4 methods with dispersion agree on the sign, and span 0.29 eV, or 18% of r²SCAN+rVV10's value. RPBE, without dispersion, has the same sign as r²SCAN+rVV10."}, {"quantity": "segregation energy to the second atomic layer", "definition": "As for the value before, at this site.", "eV": {"r²SCAN+rVV10": -0.42, "HSE06-D3(BJ)": -0.46, "rev-vdW-DF2": -0.36, "RPBE": -0.34, "ωB97M-V": -0.46}, "agreement": "The slab's 4 methods with dispersion agree on the sign, and span 0.10 eV, or 24% of r²SCAN+rVV10's value. RPBE, without dispersion, has the same sign as r²SCAN+rVV10."}, {"quantity": "segregation energy to the third atomic layer", "definition": "As for the value before, at this site.", "eV": {"r²SCAN+rVV10": -0.09, "HSE06-D3(BJ)": -0.1, "rev-vdW-DF2": -0.09, "RPBE": -0.08, "ωB97M-V": -0.11}, "agreement": "The slab's 4 methods with dispersion agree on the sign, and span 0.02 eV. RPBE, without dispersion, has the same sign as r²SCAN+rVV10."}, {"quantity": "segregation energy to the fourth atomic layer", "definition": "As for the value before, at this site.", "eV": {"r²SCAN+rVV10": -0.04, "HSE06-D3(BJ)": -0.04, "rev-vdW-DF2": -0.04, "RPBE": -0.03, "ωB97M-V": -0.04}, "agreement": "The slab's 4 methods with dispersion agree on the sign, and span 0.00 eV."}], "states": {"about": "All of these are r²SCAN+rVV10's, unless a key names another method. An atom's number is its place in the cell, and a bonded neighbour is any atom within about 1.3 times the sum of the covalent radii, which at a saddle can be a mere contact. Bader's charges are left out where their basins were doubtful, and on a slab with covalent bonds between like atoms, where their signs can mislead. Löwdin's are on another scale, and are too positive by the electrons that their orbitals miss, as their mean shows. A slab's gap and edges are those of the whole thin slab at its k-points, surface states and underside included, so they aren't the material's own. Those points omit Γ, so they can overstate even the slab's gap, and serve only to compare states. The dipole is the whole cell's, and is positive where its positive end is on top.", "each": [{"state": "C in the top atomic layer", "formula": "Ge₁₀₇CH₂₄", "forms_relaxed_by_dft": 1, "bonded_neighbours_Å": {"C8": "H131 1.10, Ge20 2.01, Ge5 2.04, Ge4 2.04"}, "loewdin_charges_e": {"C8": -0.69, "mean of all atoms": 0.03}, "gap_eV": {"r²SCAN+rVV10": 1.45, "HSE06-D3(BJ)": 1.82}, "band_edges_from_the_vacuum_eV": {"r²SCAN+rVV10": {"highest_filled": -4.59, "lowest_empty": -3.14}, "HSE06-D3(BJ)": {"highest_filled": -4.75, "lowest_empty": -2.93}}, "dipole_e_Å": 0.05, "positions_Å": "Ge4 2.32 4.49 23.03; Ge5 5.68 4.49 23.03; C8 4.00 5.64 22.82; Ge20 4.00 6.92 21.28; H131 4.00 6.26 23.73"}, {"state": "C in the second atomic layer", "formula": "Ge₁₀₇CH₂₄", "forms_relaxed_by_dft": 1, "bonded_neighbours_Å": {"C20": "Ge8 2.01, Ge32 2.05, Ge23 2.10, Ge22 2.10"}, "loewdin_charges_e": {"C20": -0.65, "mean of all atoms": 0.03}, "gap_eV": {"r²SCAN+rVV10": 1.41, "HSE06-D3(BJ)": 1.78}, "band_edges_from_the_vacuum_eV": {"r²SCAN+rVV10": {"highest_filled": -4.67, "lowest_empty": -3.26}, "HSE06-D3(BJ)": {"highest_filled": -4.82, "lowest_empty": -3.04}}, "dipole_e_Å": 0.0, "positions_Å": "Ge8 4.00 5.97 22.69; C20 4.00 7.09 21.02; Ge22 2.27 8.27 21.10; Ge23 5.73 8.27 21.10; Ge32 4.00 5.84 19.39"}, {"state": "C in the third atomic layer", "formula": "Ge₁₀₇CH₂₄", "forms_relaxed_by_dft": 1, "bonded_neighbours_Å": {"C32": "Ge20 2.06, Ge44 2.08, Ge29 2.11, Ge28 2.11"}, "loewdin_charges_e": {"C32": -0.62, "mean of all atoms": 0.03}, "gap_eV": {"r²SCAN+rVV10": 1.33, "HSE06-D3(BJ)": 1.7}, "band_edges_from_the_vacuum_eV": {"r²SCAN+rVV10": {"highest_filled": -4.66, "lowest_empty": -3.34}, "HSE06-D3(BJ)": {"highest_filled": -4.82, "lowest_empty": -3.11}}, "dipole_e_Å": 0.01, "positions_Å": "Ge20 4.00 6.87 20.82; Ge28 2.27 4.45 19.18; Ge29 5.73 4.45 19.18; C32 4.00 5.66 19.15; Ge44 4.00 6.87 17.45"}, {"state": "C in the fourth atomic layer", "formula": "Ge₁₀₇CH₂₄", "forms_relaxed_by_dft": 1, "bonded_neighbours_Å": {"C44": "Ge32 2.08, Ge56 2.09, Ge46 2.11, Ge47 2.11"}, "loewdin_charges_e": {"C44": -0.62, "mean of all atoms": 0.03}, "gap_eV": {"r²SCAN+rVV10": 1.3, "HSE06-D3(BJ)": 1.67}, "band_edges_from_the_vacuum_eV": {"r²SCAN+rVV10": {"highest_filled": -4.67, "lowest_empty": -3.37}, "HSE06-D3(BJ)": {"highest_filled": -4.82, "lowest_empty": -3.15}}, "dipole_e_Å": 0.01, "positions_Å": "Ge32 4.00 5.85 18.87; C44 4.00 7.06 17.17; Ge46 2.27 8.27 17.18; Ge47 5.73 8.27 17.18; Ge56 4.00 5.85 15.47"}, {"state": "C in the sixth atomic layer", "formula": "Ge₁₀₇CH₂₄", "forms_relaxed_by_dft": 1, "bonded_neighbours_Å": {"C68": "Ge56 2.09, Ge80 2.10, Ge70 2.11, Ge71 2.11"}, "loewdin_charges_e": {"C68": -0.61, "mean of all atoms": 0.03}, "gap_eV": {"r²SCAN+rVV10": 1.29, "HSE06-D3(BJ)": 1.66}, "band_edges_from_the_vacuum_eV": {"r²SCAN+rVV10": {"highest_filled": -4.67, "lowest_empty": -3.38}, "HSE06-D3(BJ)": {"highest_filled": -4.82, "lowest_empty": -3.16}}, "dipole_e_Å": 0.01, "positions_Å": "Ge56 4.00 5.85 14.88; C68 4.00 7.06 13.17; Ge70 2.27 8.27 13.18; Ge71 5.73 8.27 13.18; Ge80 4.00 5.84 11.46"}]}, "run_times": ["r²SCAN+rVV10 relaxation in our DFT code, with the learned potential PET-MAD choosing the steps, 5 runs (132 atoms): 188 to 478 s each on 16 vCPUs (AMD EPYC, Intel Xeon).", "r²SCAN+rVV10 single point in our DFT code, with a search for lower electronic states, 5 runs (132 atoms): 197 to 530 s each on 16 vCPUs (AMD EPYC, Intel Xeon).", "rev-vdW-DF2 single point in our DFT code, with a search for lower electronic states, 5 runs (132 atoms): 207 to 397 s each on 16 vCPUs (AMD EPYC, Intel Xeon).", "RPBE single point in our DFT code, with a search for lower electronic states, 5 runs (132 atoms): 166 to 399 s each on 16 vCPUs (AMD EPYC, Intel Xeon, Intel Xeon 6975P-C).", "HSE06-D3(BJ) single point in our DFT code, with a search for lower electronic states, 5 runs (132 atoms): 772 to 2,338 s each on 32 vCPUs (AMD EPYC, AMD EPYC 9755).", "ωB97M-V single point in our DFT code, with a search for lower electronic states, 5 runs (132 atoms): 3,631 to 8,056 s each on 32 vCPUs (AMD EPYC, AMD EPYC 9755, Intel Xeon)."]}